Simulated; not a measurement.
{"formula": "TlPbF3", "space_group": "R3c", "property": "refractive index and optical absorption", "method": {"name": "r²SCAN with spin–orbit coupling, by independent particles, with the shift that would give HSE06's gap without the coupling, and without excitons, local fields or phonons", "program": "dft", "known_error": "In our tests it missed 15 measured gaps of compounds of Tl, Pb or Bi by 0.4 eV on average, mostly too low, and eight refractive indices were 4% too high."}, "notes": ["Each transition is smeared by 0.1 eV, which limits how well an onset is placed.", "In our tests on five halides of Tl or Pb, HSE06's gap with the coupling was 0.4 to 1.0 eV narrower than the measured one.", "The remaining notes are on the crystal's structure and ground state.", "Without spin–orbit coupling, the gap in r²SCAN of a halide of Tl or Pb is typically about 10% too narrow.", "With spin–orbit coupling a gap in r²SCAN is usually too narrow, so it needn't be nearer the real one than the gap without."], "values": {"refractive_index_at_long_wavelengths": 1.9, "electronic_permittivity": 3.61, "refractive_index_at_589_nm": 1.95, "refractive_index_at_589_nm_by_polarisation": {"across c": 1.93, "along c": 2.0}, "birefringence_at_long_wavelengths": 0.064, "birefringence_at_589_nm": 0.074, "abbe_number": 23, "onset_of_direct_absorption_at_1_per_μm_eV": 4.6, "onset_above_band_gap_eV": 0.18, "onset_of_direct_absorption_at_10_per_μm_eV": 4.86, "direct_absorption_at_589_nm_per_μm": 0, "efficiency_of_an_ideal_solar_cell_0.5_μm_thick_by_direct_absorption_percent": 0.0}, "structure": {"cell": {"a": 6.808, "c": 14.79}, "sites": [["Tl", "6a", 0, 0, 0], ["Pb", "6a", 0, 0, 0.248], ["F", "18b", 0.1125, 0.3988, 0.305]], "relaxed_in": "r²SCAN", "starting_structure": "a calculated one, made by putting other elements into a structure from the Materials Project or the Crystallography Open Database and relaxing it with the learned potential PET-OMat"}, "ground_state": {"method": "r²SCAN", "program": "dft", "energy_above_hull_meV_per_atom": 26, "magnetic_order": "none"}, "notes_on_the_results": {"notes": ["Every transition is moved up by 0.70 eV, which without the coupling would make the least direct gap 4.89 eV, as in HSE06. The coupling narrows r²SCAN's least direct gap by 0.29 eV, to 3.90 eV, which the shift makes 4.60 eV. It narrows r²SCAN's band gap by 0.30 eV, and the same change turns the 4.72 eV in HSE06 into 4.42 eV.", "Up to 12 eV, the mean ε₂, smoothed by 0.1 eV, has peaks of 5.4 at 5.6 eV and 4.9 at 7.6 eV.", "Without the coupling, by the same functional and shift, absorption would reach 1 per μm at 4.91 eV, which is 0.19 eV above its band gap of 4.72 eV; the index at 589 nm would be 1.92; the Abbe number would be 25.7; a film's efficiency would be 0.0%."]}, "run_times": {"this_property": ["r²SCAN single point, 2 runs (10 atoms): 4 s (4×4×4 k-mesh) and 7 s (6×6×6 k-mesh) on 4 vCPUs (AMD EPYC).", "HSE06 single point with band energies (10 atoms, 3×3×3 k-mesh, bands at 3 k-points): 9 s on 16 vCPUs (AMD EPYC).", "r²SCAN+SOC single point with band energies (10 atoms, 4×4×4 k-mesh, with a search for the band edges over many further k-points): 9 s on 16 vCPUs (Intel Xeon).", "r²SCAN+SOC single point with independent-particle optics (10 atoms, 98 k-points, 6,272-point k-mesh for the optics, 174 bands): 7.8 min on 16 vCPUs (AMD EPYC).", "r²SCAN single point with independent-particle optics (10 atoms, 98 k-points, 6,272-point k-mesh for the optics, 87 bands): 41 s on 16 vCPUs (AMD EPYC).", "r²SCAN single point with independent-particle optics (10 atoms, 80 k-points, 87 bands, k·p interpolation between the k-points): 25 s on 4 vCPUs (AMD EPYC).", "Together these used 2.4 vCPU-hours."]}}